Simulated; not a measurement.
{"formula": "RhVO4", "space_group": "Cmcm", "property": "surface energy and band edges", "of": {"face": "(1 1 2)", "termination": "2 O, with O at 0.14 Å beneath it as cut"}, "method": {"name": "r²SCAN on a slab, with HSE06 for the band edges that are marked so", "program": "dft", "known_error": "In our tests on ten faces, ionisation energies were on average 0.4 eV off in HSE06 and 0.8 in r²SCAN, and up to 1.1 and 1.7 too low (MgO), and seven faces' affinities 0.3 and 0.4 eV off on average, and up to 0.9 and 1.2; the surface energy is untested."}, "notes": ["The band edges are the crystal's own, and leave out the face's states in the gap.", "The cut breaks 7.2 Rh–O (2.03 Å) and 3.6 V–O (1.66 Å) bonds per nm², for the two new faces together.", "The slab is bare and stoichiometric. A learned potential (PET-OMat) chose its cut and starting positions, from which r²SCAN relaxed it, with its middle held. A reconstruction may have been missed."], "caution": "Some of these results are doubtful; see the notes after them.", "values": {"surface_energy_J_per_m2": 1.3, "ionisation_energy_eV": 6.49, "electron_affinity_eV": 5.72, "ionisation_energy_hse06_eV": 7.46, "electron_affinity_hse06_eV": 5.32, "gap_at_face_eV": 0.45, "empty_surface_states_below_conduction_bottom_eV": 0.32, "tensile_surface_stress_averaged_over_directions_N_per_m": 2.6, "outer_atoms_move_out_from_slab_middle_A": {"O": {"least": 0.11, "greatest": 0.55}}}, "structure": {"cell": {"a": 5.555, "b": 8.363, "c": 6.203}, "sites": [["Rh", "4a", 0, 0, 0], ["V", "4c", 0, 0.3536, 0.25], ["O", "8f", 0, 0.2356, 0.0357], ["O", "8g", 0.2344, 0.9778, 0.25]], "relaxed_in": "r²SCAN", "starting_structure": "a calculated one from the Open Quantum Materials Database", "slab": {"atoms": 72, "thickness_A": 15.5, "surface_cell": {"a": 5.02, "b": 11.2, "gamma": 95.8}}}, "ground_state": {"method": "r²SCAN", "program": "dft", "energy_above_hull_meV_per_atom": 0, "magnetic_order": "none"}, "notes_on_the_results": {"notes": ["Relaxing forms new V–O bonds of 1.76 Å in place of severed ones.", "It moves O atoms by up to 1.8 Å, so the values are of a face that has rearranged, and may no longer end as it was cut.", "The band edges in HSE06 rest on its gap for the crystal, of 2.13 eV. In our tests on eight semiconductors of Ru or Ir, HSE06's gaps were 0.3 eV wider than measured on average, and r²SCAN's were the nearer in six.", "Another cut of this face gives 1.27 J/m².", "The remaining notes are on the crystal's structure and ground state.", "In our tests on compounds of Rh, Ir, Pd, Pt or Au with oxygen or a halogen, so narrow a gap in r²SCAN was typically 45 to 65% narrower than HSE06's, which may itself be too wide."]}, "run_times": {"this_property": ["The learned potential PET-OMat, first guess at the structure, which DFT may not use (12 atoms): 8 s on 4 vCPUs (AMD EPYC).", "The learned potential PET-OMat, screening and relaxations of candidate slabs, 3 runs (at most 128 atoms): from 93 s (1 face) to 10 min (13 faces) on 16 vCPUs, summing to 14 min.", "r²SCAN relaxation in a fixed cell, 10 runs (cell with vacuum): from 26 s (48 atoms, 15 k-points, 5 steps) to 1.8 min (72 atoms, 32 k-points, 5 steps) on 16 vCPUs (AMD EPYC), summing to 8.5 min.", "r²SCAN single point, 15 runs: from 10 s (48 atoms, 8 k-points, cell with vacuum) to 96 s (72 atoms, 55 k-points, cell with vacuum) on 16 vCPUs (AMD EPYC), summing to 8.1 min.", "r²SCAN single point (12 atoms, 252 k-points): 20 s on 4 vCPUs (AMD EPYC).", "r²SCAN single point with band energies, 3 runs (bands at 22 k-points, cell with vacuum): from 54 s (72 atoms, 18 k-points) to 2.8 min (60 atoms, 99 k-points) on 16 vCPUs, summing to 5.2 min.", "r²SCAN single point with band energies (12 atoms, 180 k-points, bands at 1 k-point): 9 s on 4 vCPUs (AMD EPYC).", "HSE06 single point with band energies (12 atoms, 180 k-points, bands at 1 k-point): 20 s on 16 vCPUs (AMD EPYC).", "HSE06 single point, 4 runs (cell with vacuum): from 70 s (36 atoms, 16 k-points) to 2.6 min (48 atoms, 8 k-points) on 16 vCPUs, summing to 7.8 min.", "Together these used 12 vCPU-hours.", "These runs were for 4 cuts of its faces together."]}}